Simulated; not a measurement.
{"formula": "ZnAl2O4", "space_group": "Fd-3m", "property": "the gap and the moments in a hybrid functional", "method": {"name": "a hybrid functional, starting from the crystal as relaxed in r²SCAN", "program": "dft", "settings": {"hybrid": "PBE0"}, "run_in": "PBE0", "as_run": ["The DFT code calculated the crystal as relaxed in r²SCAN, with no atom moved, in PBE0, which has 25% exact exchange at every range, with the rest of exchange and correlation from PBE."], "in_general": "Bands and any moments are made self-consistent in the hybrid from the ground state's magnetic order, with atoms held and without spin–orbit coupling. The less a crystal screens, the more exact exchange it needs. In our tests against 125 nonmagnetic solids' measured gaps, HSE06 was mostly nearer where PBE0 gave under 5 eV, which averaged 0.5 too wide. PBE0 was nearer above. Beyond 6.5 eV both fell short. The DFT code gives the levels and the moments, and our own scripts find the band edges among them."}, "notes": ["The DFT code calculated the crystal as relaxed in r²SCAN, with no atom moved, in PBE0, which has 25% exact exchange at every range, with the rest of exchange and correlation from PBE."], "structure": {"origin_choice": 2, "cell": {"a": 8.079}, "sites": [["Zn", "8a", 0.125, 0.125, 0.125], ["Al", "16d", 0.5, 0.5, 0.5], ["O", "32e", 0.2641, 0.2641, 0.2641]], "relaxed_in": "r²SCAN", "starting_structure": "a measured one from the Crystallography Open Database"}, "values": {"band_gap_by_PBE0_in_eV": 6.72}, "notes_on_the_results": {"notes": ["Band gap (PBE0): 6.72 eV, direct, at Γ. r²SCAN's own gap is 4.77 eV, and direct."]}, "run_times": {"this_calculation": ["PBE0 single point (14 atoms, 4×4×4 k-mesh): 7 s on 16 vCPUs (Intel Xeon)."]}}